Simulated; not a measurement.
{"formula": "SrCaTeSe", "space_group": "R3m", "property": "point defect", "of": {"defect": "Te vacancy"}, "method": {"name": "r²SCAN+rVV10 supercell at one k-point, searched from several starting structures in PBEsol, corrected for its size, and set against HSE06's band edges", "program": "VASP 6.6.1, with our DFT code for the band edges and the permittivity, and pydefect 0.10.1 for the correction", "known_error": "Seven anion vacancies' levels were 0.6 eV from measured ones on average; formation energies were 0.5 eV off for Schottky and Frenkel pairs, nearly all in halides, and a like calculation of neutral oxygen vacancies was 0.8 eV off."}, "notes": ["Charges from +2 to 0 were calculated, in a supercell of 48 atoms whose images lie 11.8 Å apart. There, at one mean-value k-point, away from Γ, VASP relaxed seven defect structures with PBEsol, and then, with r²SCAN+rVV10, the best at each charge that the defect held. A relaxation stops, often at its first step in the second functional, once it is predicted to gain under 4 meV more in the first or 8 meV in the second, and that gain is counted. One that runs out of steps may have up to 50 meV left. The size correction (after Kumagai and Oba) uses a static permittivity of 10.8 to 10.9 by axis.", "The remaining notes are on the crystal's structure and ground state.", "The gap in r²SCAN+rVV10 is typically 20 to 30% too narrow, by our tests.", "With spin–orbit coupling a gap in r²SCAN+rVV10 is usually too narrow, so it needn't be nearer the real one than the gap without."], "caution": "Some of these results are doubtful; see the notes after them.", "values": {"host_band_gap_eV": 2.41, "stable_charges": [2, 1, 0], "further_charges_may_be_stable": true, "transition_levels": [{"charges": "+2/+1", "above_valence_band_eV": 1.13, "below_conduction_band_eV": 1.28}, {"charges": "+1/0", "above_valence_band_eV": 2.08, "below_conduction_band_eV": 0.33}], "formation_energy_with_fermi_level_at_valence_band_top_eV": {"+2": -2.58, "+1": -1.45, "0": 0.63}, "formation_energy_with_fermi_level_in_mid_gap_eV": -0.24, "growth_for_these_energies": {"favours_the_defect": "most", "chemical_potentials_from_elements_at_0_K_eV": {"Te": -3.98}, "in_equilibrium_with": ["the phases into which the crystal would decompose, in its place", "elemental Ca", "solid CaSe from the Materials Project", "solid SrTe from the Materials Project", "solid SrSe from the Materials Project"]}, "opposite_growth": {"chemical_potentials_from_elements_at_0_K_eV": {"Te": 0.0}, "in_equilibrium_with": ["the phases into which the crystal would decompose, in its place", "elemental Te"], "adds_to_formation_energy_eV": 3.98}, "unpaired_electrons": {"+2": 0, "+1": 1, "0": 0}, "capture_of_a_carrier": {"charge_before": 2, "captures": "electron", "zero_phonon_line_eV": 1.28, "relaxation_energy_eV": 0.44, "mean_phonon_energy_meV": 17, "huang_rhys_factor": 25.5, "classical_barrier_to_nonradiative_capture_eV": 0.4, "emission_peak_if_radiative_eV": 0.84, "emission_width_at_300_K_eV": 0.36}}, "structure": {"cell": {"a": 4.442, "c": 21.86}, "sites": [["Sr", "3a", 0, 0, 0], ["Ca", "3a", 0, 0, 0.4895], ["Te", "3a", 0, 0, 0.2401], ["Se", "3a", 0, 0, 0.7486]], "relaxed_in": "r²SCAN+rVV10", "starting_structure": "a calculated one from the Alexandria database"}, "ground_state": {"method": "r²SCAN+rVV10", "program": "our DFT code", "energy_above_hull_meV_per_atom": 42, "magnetic_order": "none"}, "notes_on_the_results": {"notes": ["Aligned by the mean electrostatic potential, HSE06's valence-band top lies 0.25 eV below r²SCAN+rVV10's, and its conduction-band bottom 0.17 eV above r²SCAN+rVV10's, whose gap is 1.98 eV with the supercell's settings. These values leave out spin–orbit coupling, which narrows the ground state's gap by 0.24 eV. Unless it is said below, a deep level stays put while those edges move, so its depth changes by that edge's shift.", "At a charge of +2, its 3 nearest Ca (at first 3.15 Å away) move about 0.25 Å outwards, and its 3 nearest Sr (at first 3.28 Å away) move about 0.2 Å outwards. At a charge of +1, with one unpaired electron and 63% of the atoms' spin on three Sr, three Ca and two Te, its 3 nearest Ca (at first 3.15 Å away) move about 0.1 Å outwards, and its 3 nearest Sr (at first 3.28 Å away) move by under 0.05 Å on average. At a charge of 0, its 3 nearest Ca (at first 3.15 Å away) move about 0.1 Å inwards, and its 3 nearest Sr (at first 3.28 Å away) move about 0.1 Å inwards.", "These energies put the crystal 42 meV per atom above its competing phases of other formulas, so it is taken as level with them, which narrows the chemical potentials' range or fixes them.", "At a charge of +2 the defect can capture an electron from the conduction-band bottom, which frees 1.28 eV. The atoms then move, by 3.8 amu^½ Å in mass-weighted distance, and give 0.44 eV to phonons, so the emission peaks at 0.84 eV. Of that relaxation, 0.16 eV is the correction for the cell's size, mostly for the ions' polarisation beyond it. The motion and its forces are only those within the cell. By the forces that set off that motion, the phonons' mean energy is 17 meV, and so the Huang–Rhys factor is 25. That makes the band 0.21 eV wide at half its height in the cold, and 0.36 eV at 300 K. The two states' parabolas cross 0.40 eV up, which is the classical barrier to capture without light. Any error in HSE06's gap passes into these energies. Stiff modes rule the phonons' mean energy, so the Huang–Rhys factor is a lower bound. In our tests in GaN, this method's emission peaks were 0.15 to 0.9 eV too low.", "No run was made at a negative charge, since the search stops where PBEsol shows no level of the defect's own for more electrons, so such a state isn't ruled out.", "With the Fermi level less than 1.45 eV above the valence-band top its energy is below zero, so it would form until it had pushed the Fermi level back.", "HSE06 often makes so wide a gap too narrow, by a few tenths of an eV or, in the widest, by over 2 eV, so levels may lie further from one edge or both than is given, and one just inside the true gap may be missed. The edges' error also passes into the formation energies of charged states, and of those with a shallow or localised carrier."]}, "run_times": {"this_property": ["Our DFT code, r²SCAN single point, 2 runs (4 atoms): 6 s (108 k-points) and 10 s (338 k-points) on 4 vCPUs (AMD EPYC).", "Our DFT code, r²SCAN single point with band energies, 2 runs (4 atoms, 108 k-points): 8 s (bands at 8 k-points) and 13 s (bands at 69 k-points) on 4 vCPUs (AMD EPYC).", "Our DFT code, HSE06 single point (4 atoms, 108 k-points): 14 s on 16 vCPUs (AMD EPYC).", "Our DFT code, r²SCAN single point with band energies (4 atoms, 196 k-points, bands at 4 k-points): 7 s on 4 vCPUs (AMD EPYC).", "Our DFT code, r²SCAN DFPT Γ-point phonons, permittivity and Born charges with their ground state (4 atoms, 108 k-points, further k-points of its own for the field's response): 47 s on 4 vCPUs (AMD EPYC).", "pydefect, finite-size charge corrections, 8 runs: 2 to 3 s each on 4 vCPUs (Intel Xeon), summing to 17 s.", "Its runs, timed or not, include those on the perfect crystal, and any on an element, but not those behind its hull of competing phases."]}}